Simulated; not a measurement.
{"formula": "LiZnP", "space_group": "F-43m", "property": "relaxed structure and ground state", "method": {"name": "PBEsol", "program": "VASP 6.6.1", "in_general": "The crystal is relaxed with density functional theory in VASP, a plane-wave PAW code, using PBEsol, a GGA functional, with spin. DFT starts from a learned potential's guess (PET-MAD or PET-OMat) where that lies near the starting structure, and from the starting structure too where the guess goes far. A few collinear magnetic orders are tried wherever a moment survives, and the relaxation keeps the starting symmetry unless such an order lowers it. All this is at 0 K, for perfectly ordered crystals, without zero-point energy, spin–orbit coupling, a Hubbard U or long-range dispersion forces. VASP gives the energies, forces and stresses, and our own optimiser moves the atoms and the cell, with the stress corrected for the finite cutoff."}, "structure": {"cell": {"a": 5.671}, "sites": [["Li", "4a", 0, 0, 0], ["Zn", "4b", 0.5, 0.5, 0.5], ["P", "4c", 0.25, 0.25, 0.25]], "relaxed_in": "PBEsol", "starting_structure": "a measured one from the Crystallography Open Database", "before_relaxation": {"space_group": "F-43m", "cell": {"a": 5.779}, "sites": [["Li", "4a", 0, 0, 0], ["Zn", "4b", 0.5, 0.5, 0.5], ["P", "4c", 0.25, 0.25, 0.25]]}}, "values": {"volume_Å3_per_atom": 15.2, "density_g_per_cm3": 3.76, "formation_energy_eV_per_atom": -0.556, "band_gap_eV": 1.14, "least_direct_gap_eV": 1.64, "magnetic_order": "none"}, "measured": ["Measured at an unlisted temperature: a = 5.779 Å (Monatshefte für Chemie 80, 734, 1949; COD 1538772). The relaxed volume is 5.5% smaller."], "notes_on_the_results": {"notes": ["Relaxed LiZnP: space group F-43m, 3 atoms in the primitive cell, 15.20 Å³ per atom, 3.76 g/cm³", "Neighbours: Li has 4 P at 2.46 Å and 6 Zn at 2.84 Å [LiP₄ tetrahedron]. Zn has 4 P at 2.46 Å and 6 Li at 2.84 Å [ZnP₄ tetrahedron]. P has 4 Zn at 2.46 Å and 4 Li at 2.46 Å [PZn₄Li₄ cube].", "Formation energy: −0.556 eV per atom, from bcc Li (space group Im-3m), hcp Zn (space group P6_3/mmc) and black P (space group Cmce; measured enthalpies start from red P or else from white P, which lies higher).", "Magnetism: no moments survive from a start with parallel spins.", "Band gap (PBEsol): 1.14 eV, indirect, from Γ to X. The least direct gap is 1.64 eV, at Γ."]}, "run_times": {"this_calculation": ["VASP, PBEsol single point, 2 runs (3 atoms): 5 s (5×5×5 k-mesh, spin-polarised, light settings) and 8 s (432 k-points) on 16 vCPUs (Intel Xeon).", "The learned potential PET-OMat, finite-difference Hessian to precondition DFT's relaxation (3 atoms): 10 s on 4 vCPUs (AMD EPYC).", "VASP, PBEsol relaxation (3 atoms, 5×5×5 k-mesh, 2 steps): 10 s on 16 vCPUs (Intel Xeon).", "VASP, PBEsol single point with band energies (3 atoms, 6×6×6 k-mesh, bands at 56 k-points): 15 s on 16 vCPUs (AMD EPYC).", "Together these used 11 vCPU-minutes."]}}